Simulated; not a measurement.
{"material": "Hf0.5Zr0.5O2 with Ca on 3.12% of the cation sites and compensating vacancies on 1.56% of the O sites, as a (001) film at +3% biaxial strain", "series": ["Hf0.5Zr0.5O2 with 1 X on cation sites and 1 anion vacancy, in a cell of 32 formula units, as a (001) film at +3% strain: the element X changes", "Hf0.5Zr0.5O2 with 1 Ca on cation sites and 1 anion vacancy, in a cell of 32 formula units, as a (001) film: the strain changes", "Fluorite oxides with 1 Ca on cation sites and 1 anion vacancy, in a cell of 32 formula units, as a (001) film at +3% strain: the host changes"], "method": "Plane-wave PAW DFT in our DFT code, with static nuclei, in a neutral periodic cell of 32 formula units, Zr16Hf15CaO63. Structures were searched with the learned potential PET-MAD, which also proposed the steps, and relaxed on r²SCAN+rVV10's forces at the k-point (¼, ¼, ¼). Values in r²SCAN, PBEsol and LDA are each relaxed again in that functional, on its own lattice, and HSE06's are single points on the r²SCAN+rVV10 structures. Energies, gaps and charges are taken on four k-points that include Γ, after a search for lower electronic states, which also tries spin in the main method, and in the others if the gap is narrow. A gap is between the last filled and the first empty level there, a defect's included. The smooth cutoff is centred at 570 eV, or 510 eV in HSE06. The film is a bulk cell with no surfaces, whose plane is held at this strain from the same composition's stress-free polar phase (positive is tensile). It can stretch and shear out of that plane. The polar phase's long axis is a, its polar and spacer layers alternate along b, and its polar axis is c. Space groups are those of the pure oxides. Each phase was tested for a plateau by relaxing its atoms further, towards 0.001 eV/Å, and then its cell if they moved, and any fall of over 0.5 meV per formula unit was kept. The cations are in one fixed quasi-random arrangement. Coordinations are Hoppe's effective ones, with their weighted bond lengths. PET-MAD tried each compensating vacancy or guest anion on each site in turn, separately in each stress-free phase. The search for the tetragonal phase leans against forms in which Hf and Zr lose their eighth bond, and of two searches for a sevenfold phase, one that keeps it whole is preferred to one that half collapses. Each rival phase is clamped to the same plane, in the lowest of the orientations that fit it best. The polar phase has the film's named orientation, and is listed again in its own lowest one, which is the fair match for its rivals. Lattices are in the first one's axes. The orientations that are tried follow the pure phase's shape and symmetry, so with dopants or vacancies an untried one can lie lower. The other methods keep the main one's orientations, which needn't be their lowest, as the functionals differ in how far they favour a denser one. A phase that wasn't found may last in an orientation that fits less well. Two cells' levels are lined up by the mean electrostatic potential at their O atoms. There is no vibrational, surface or interface energy.", "known_errors": ["The checks against measurements give mean differences, for r²SCAN+rVV10 unless another method is named. Our marks were set beforehand. A value's is in brackets, and changes between compositions or stresses have to be within 50% of their size, with 80% going the right way.", "The polar phase's lattice constants, against measured ones of HfO2 with Ce, Y or Zr and of ZrO2: 0.6% off on 16 values (mark 1%). This met our marks.", "The HSE06 gap, against a film of Hf0.5Zr0.5O2: 6% too high on 1 value (mark 10%). This met our marks.", "The tetragonal phase's energy over the monoclinic's at 0 K, against the heats of that change in hot HfO2 and ZrO2: 28% too high on 2 values (mark 30%); the change is 98% off. This missed our marks.", "Whether the dopants with which one lab found a high remanent polarisation (Y, La, Sr, Ba, Nd, Sm and Er) favour polar over monoclinic HfO2, at 6.25%, more than those with a low one (Al, Ga, In, Mg, Co and Ni): 42 of 42 pairs go the right way. This met our marks. The order within either group wasn't tested.", "Which way HfO2's phases move with more Y, Sr, Ba, Mg or Ce, against experiment: 5 of 6 go the right way. This met our marks. The wrong one is Mg's.", "Other dopants weren't checked, nor the effects of vacancies or strain.", "VASP's r²SCAN+rVV10 differs by 6% on 23 energies (of 36 meV per formula unit on average).", "In undoped crystals, on 33 energies (of 47 meV per formula unit on average), the differences from the RPA are 6% for r²SCAN+rVV10, 33% for r²SCAN, 13% for PBEsol, 35% for LDA and 50% for HSE06.", "A doped cell's stress-free phases are searched twice, the second time harder. So a lower form may remain.", "Another quasi-random arrangement of the dopants changed 84 energies between phases by 24% on average, and 28 meV per formula unit at most."], "doubts": ["Some of these results are doubtful; see the notes after them."], "energy_over_the_polar_phase_meV_per_formula_unit": {"monoclinic (P2₁/c)": {"r²SCAN+rVV10": -97.2, "PBEsol": -112.4, "LDA": -104.9, "HSE06": -120.3, "methods_agree_on_the_sign": "yes among these, but the polar phase isn't kept in r²SCAN"}, "antipolar orthorhombic (Pbca)": {"r²SCAN+rVV10": -34.0, "PBEsol": -30.4, "LDA": -36.3, "HSE06": -20.6, "methods_agree_on_the_sign": "yes among these, but the polar phase isn't kept in r²SCAN"}, "best-oriented polar": {"r²SCAN+rVV10": -26.0, "PBEsol": -24.0, "LDA": -24.3, "HSE06": -24.9, "methods_agree_on_the_sign": "yes among these, but the polar phase isn't kept in r²SCAN"}}, "lowest_of_these": {"r²SCAN+rVV10": "monoclinic", "PBEsol": "monoclinic", "LDA": "monoclinic", "HSE06": "monoclinic"}, "changes": {"from": "Hf0.5Zr0.5O2 with Ca on 3.12% of the cation sites and compensating vacancies on 1.56% of the O sites, as a (001) film at 0% biaxial strain", "the monoclinic (P2₁/c) phase's energy over that of the polar phase in the film's named orientation, in meV per formula unit": {"r²SCAN+rVV10": -70.7, "PBEsol": -69.8, "LDA": -73.5, "HSE06": -71.4, "methods_agree_on_the_sign": "yes among these, but the polar phase isn't kept in r²SCAN"}, "the antipolar orthorhombic (Pbca) phase's energy over that of the polar phase in the film's named orientation, in meV per formula unit": {"r²SCAN+rVV10": -20.7, "PBEsol": -19.7, "LDA": -24.1, "HSE06": -12.0, "methods_agree_on_the_sign": "yes among these, but the polar phase isn't kept in r²SCAN"}, "the best-oriented polar phase's energy over that of the polar phase in the film's named orientation, in meV per formula unit": {"r²SCAN+rVV10": -26.0, "PBEsol": -24.0, "LDA": -24.3, "HSE06": -24.9, "methods_agree_on_the_sign": "yes among these, but the polar phase isn't kept in r²SCAN"}, "the polar phase's gap, in eV": {"r²SCAN+rVV10": -0.09, "PBEsol": -0.05, "LDA": -0.14, "HSE06": -0.09, "methods_agree_on_the_sign": "yes among these, but the polar phase isn't kept in r²SCAN"}, "the polar phase's last filled and first empty levels, in eV": {"HSE06": [-0.01, -0.1]}}, "phases": {"polar orthorhombic (Pca2₁)": {"search": "PET-MAD relaxed 17 starts, of which 17 kept this phase, and r²SCAN+rVV10 refined 1.", "r²SCAN+rVV10": {"a_b_c_A": [5.411, 5.196, 5.001], "angles_deg": [89.9, 89.9, 90.0], "volume_per_cation_site_A3": 35.15, "by_element": {"Ca": {"coordination": 5.9, "bond_A": 2.332, "bader_charge_e": 1.59}, "Hf": {"coordination": 6.4, "bond_A": 2.138, "bader_charge_e": 2.73}, "Zr": {"coordination": 6.4, "bond_A": 2.155, "bader_charge_e": 2.69}, "O": {"coordination": 3.2, "bond_A": 2.15, "bader_charge_e": -1.36}}, "mean_anion_shifts_from_fluorite_A": {"tetragonal_along_a": 0.387, "polar_along_c": 0.234, "antipolar_along_c": 0.252}, "mean_stress_in_the_plane_GPa": 11.0, "rms_shift_from_the_pure_phase_A": 0.12}, "PBEsol": {"a_b_c_A": [5.402, 5.19, 4.991], "angles_deg": [89.9, 89.9, 90.0]}, "LDA": {"a_b_c_A": [5.355, 5.151, 4.939], "angles_deg": [89.9, 90.0, 90.0]}, "gap_eV": {"r²SCAN+rVV10": 3.87, "PBEsol": 3.51, "LDA": 3.39, "HSE06": 5.02}, "lowest_sites_found": [{"what": "anion vacancy", "bonded_sites": ["Ca", "Hf", "Zr"], "nearest_dopant_A": 2.1}]}, "monoclinic (P2₁/c)": {"search": "PET-MAD relaxed 18 starts, of which 18 kept this phase, and r²SCAN+rVV10 refined 2.", "r²SCAN+rVV10": {"a_b_c_A": [5.411, 5.196, 5.105], "angles_deg": [90.0, 99.6, 90.0], "volume_per_cation_site_A3": 35.38, "by_element": {"Ca": {"coordination": 5.9, "bond_A": 2.282, "bader_charge_e": 1.57}, "Hf": {"coordination": 6.6, "bond_A": 2.128, "bader_charge_e": 2.72}, "Zr": {"coordination": 6.6, "bond_A": 2.143, "bader_charge_e": 2.68}, "O": {"coordination": 3.4, "bond_A": 2.14, "bader_charge_e": -1.35}}, "mean_stress_in_the_plane_GPa": 3.6}, "r²SCAN": {"a_b_c_A": [5.427, 5.207, 5.119], "angles_deg": [90.0, 99.6, 90.0]}, "PBEsol": {"a_b_c_A": [5.402, 5.19, 5.101], "angles_deg": [90.0, 99.9, 90.0]}, "LDA": {"a_b_c_A": [5.355, 5.151, 5.061], "angles_deg": [90.0, 99.9, 90.0]}, "gap_eV": {"r²SCAN+rVV10": 4.23, "r²SCAN": 4.3, "PBEsol": 3.76, "LDA": 3.73, "HSE06": 5.36}, "last_filled_and_first_empty_levels'_shifts_from_the_polar_phase_eV": {"HSE06": [0.0, 0.34]}, "lowest_sites_found": [{"what": "anion vacancy", "bonded_sites": ["Ca", "Hf", "Zr"], "nearest_dopant_A": 2.1}]}, "antipolar orthorhombic (Pbca)": {"search": "PET-MAD relaxed 17 starts, of which 17 kept this phase, and r²SCAN+rVV10 refined 1.", "r²SCAN+rVV10": {"a_b_c_A": [5.411, 5.196, 4.905], "angles_deg": [90.0, 89.7, 90.0], "volume_per_cation_site_A3": 34.48, "by_element": {"Ca": {"coordination": 6.0, "bond_A": 2.343, "bader_charge_e": 1.59}, "Hf": {"coordination": 6.6, "bond_A": 2.146, "bader_charge_e": 2.73}, "Zr": {"coordination": 6.7, "bond_A": 2.164, "bader_charge_e": 2.69}, "O": {"coordination": 3.4, "bond_A": 2.155, "bader_charge_e": -1.36}}, "mean_stress_in_the_plane_GPa": 9.9}, "r²SCAN": {"a_b_c_A": [5.427, 5.207, 4.922], "angles_deg": [90.0, 89.7, 90.0]}, "PBEsol": {"a_b_c_A": [5.402, 5.19, 4.898], "angles_deg": [90.0, 89.7, 90.0]}, "LDA": {"a_b_c_A": [5.355, 5.151, 4.853], "angles_deg": [90.0, 89.7, 90.0]}, "gap_eV": {"r²SCAN+rVV10": 4.36, "r²SCAN": 4.36, "PBEsol": 3.81, "LDA": 3.79, "HSE06": 5.48}, "last_filled_and_first_empty_levels'_shifts_from_the_polar_phase_eV": {"HSE06": [-0.11, 0.35]}, "lowest_sites_found": [{"what": "anion vacancy", "bonded_sites": ["Ca", "Hf", "Hf"], "nearest_dopant_A": 2.0}]}, "tetragonal (P4₂/nmc)": {"search": "PET-MAD relaxed 1 start, of which 0 kept this phase, and r²SCAN+rVV10 refined 1.", "not_found": "In r²SCAN+rVV10 it relaxed to a structure nearer to the monoclinic phase. It ended 0.09 Å rms from the pure monoclinic phase, with 0 atoms over 0.7 Å from its sites, and 9% of the way to the tetragonal phase. That end lies at -92.7 meV per formula unit from the polar phase."}, "best-oriented polar": {"search": "PET-MAD relaxed 18 starts, of which 18 kept this phase, and r²SCAN+rVV10 refined 1.", "r²SCAN+rVV10": {"a_b_c_A": [5.411, 5.196, 4.958], "angles_deg": [89.8, 89.9, 90.0], "volume_per_cation_site_A3": 34.85, "by_element": {"Ca": {"coordination": 5.9, "bond_A": 2.324, "bader_charge_e": 1.59}, "Hf": {"coordination": 6.4, "bond_A": 2.135, "bader_charge_e": 2.73}, "Zr": {"coordination": 6.4, "bond_A": 2.151, "bader_charge_e": 2.69}, "O": {"coordination": 3.3, "bond_A": 2.146, "bader_charge_e": -1.36}}, "mean_stress_in_the_plane_GPa": 8.4}, "r²SCAN": {"a_b_c_A": [5.427, 5.207, 4.978], "angles_deg": [89.8, 89.9, 90.0]}, "PBEsol": {"a_b_c_A": [5.402, 5.19, 4.949], "angles_deg": [89.8, 89.9, 90.0]}, "LDA": {"a_b_c_A": [5.355, 5.151, 4.901], "angles_deg": [89.8, 89.8, 90.0]}, "gap_eV": {"r²SCAN+rVV10": 4.01, "r²SCAN": 4.11, "PBEsol": 3.63, "LDA": 3.57, "HSE06": 5.16}, "last_filled_and_first_empty_levels'_shifts_from_the_polar_phase_eV": {"HSE06": [-0.06, 0.09]}}, "non-polar orthorhombic (Pbcn)": {"not_found": "It wasn't found without stress, so it wasn't tried as a film."}}, "r²SCAN+rVV10_structure_of_the_polar_phase": {"cell_A": [[10.821, 0.0, 0.0], [0.0, 10.393, 0.0], [0.022, 0.019, 10.001]], "fractional_positions": {"Ca": "0.0131 0.0105 0.0046", "Hf": "0.0157 0.0074 0.5008; 0.9858 0.2431 0.7526; 0.0196 0.5002 0.4966; 0.9850 0.7427 0.2520; 0.2663 0.2414 0.5007; 0.2699 0.7467 0.5008; 0.4814 0.2437 0.2498; 0.4852 0.2432 0.7494; 0.5116 0.5032 0.0023; 0.5158 0.5056 0.5028; 0.4840 0.7426 0.2506; 0.7368 0.0108 0.7466; 0.7650 0.2450 0.0007; 0.7678 0.2438 0.5010; 0.7474 0.7389 0.0095", "Zr": "0.9856 0.2413 0.2483; 0.0162 0.5084 0.0047; 0.9911 0.7319 0.7294; 0.2315 0.0057 0.2502; 0.2341 0.0080 0.7514; 0.2622 0.2411 0.9973; 0.2371 0.5078 0.2492; 0.2363 0.5051 0.7516; 0.2661 0.7466 0.0008; 0.5150 0.0097 0.9992; 0.5167 0.0097 0.4975; 0.4866 0.7445 0.7493; 0.7382 0.0127 0.2433; 0.7338 0.5041 0.2545; 0.7359 0.5075 0.7527; 0.7630 0.7471 0.5000", "O": "0.1426 0.1458 0.1300; 0.1075 0.1390 0.3762; 0.1417 0.1368 0.6207; 0.1200 0.1569 0.8689; 0.0681 0.4086 0.1767; 0.1821 0.4038 0.4258; 0.0696 0.4055 0.6733; 0.1840 0.4128 0.9288; 0.1419 0.6403 0.1231; 0.1066 0.6367 0.3729; 0.1423 0.6404 0.6211; 0.1014 0.6420 0.8719; 0.0783 0.8978 0.1904; 0.1841 0.9084 0.4348; 0.0650 0.9071 0.6801; 0.1831 0.8998 0.9184; 0.3915 0.1106 0.1228; 0.3590 0.1139 0.3732; 0.3936 0.1140 0.6220; 0.3627 0.1097 0.8726; 0.3200 0.3456 0.1749; 0.4313 0.3461 0.4256; 0.3191 0.3436 0.6753; 0.4318 0.3447 0.9222; 0.3922 0.6097 0.1248; 0.3576 0.6142 0.3738; 0.3929 0.6113 0.6230; 0.3565 0.6133 0.8736; 0.3254 0.8454 0.1747; 0.4331 0.8462 0.4235; 0.3217 0.8450 0.6737; 0.4369 0.8457 0.9238; 0.6373 0.1425 0.1208; 0.6099 0.1412 0.3704; 0.6425 0.1423 0.6214; 0.6089 0.1396 0.8709; 0.5669 0.4044 0.1753; 0.6805 0.4055 0.4283; 0.5694 0.4078 0.6781; 0.6824 0.4116 0.9286; 0.6352 0.6381 0.1312; 0.6044 0.6399 0.3791; 0.6435 0.6402 0.6287; 0.6039 0.6391 0.8805; 0.5772 0.8997 0.1681; 0.6840 0.9067 0.4191; 0.5733 0.9071 0.6720; 0.6956 0.9062 0.9201; 0.8790 0.1231 0.1279; 0.8604 0.1094 0.3766; 0.8932 0.1133 0.6232; 0.8541 0.1215 0.8679; 0.8190 0.3513 0.1719; 0.9291 0.3461 0.4225; 0.8180 0.3464 0.6733; 0.9286 0.3545 0.9197; 0.8871 0.6153 0.1190; 0.8542 0.6164 0.3707; 0.8930 0.6037 0.6181; 0.8547 0.6479 0.8681; 0.8311 0.8534 0.1550; 0.9330 0.8433 0.4261; 0.8252 0.8481 0.6753"}}, "notes_on_the_results": {"doubts": ["In r²SCAN, the polar phase relaxed to a structure nearer to the monoclinic phase. It ended 0.09 Å rms from the pure monoclinic phase, with 0 atoms over 0.7 Å from its sites, and 11% of the way to the tetragonal phase."]}, "run_times": ["one phase's search with PET-MAD, and its r²SCAN+rVV10 relaxations in our DFT code, 5 runs (95 atoms): 426 to 1,090 s each on 4 vCPUs (AMD EPYC).", "one phase's search with PET-MAD, and its r²SCAN+rVV10 relaxations in our DFT code, 5 runs (95 atoms): 590 to 1,316 s each on 8 vCPUs (AMD EPYC).", "tighter r²SCAN+rVV10 relaxations of the phases in our DFT code, 5 runs (95 atoms): 54 to 163 s each on 8 vCPUs (AMD EPYC, Intel Xeon).", "one phase's r²SCAN+rVV10 relaxations in our DFT code as a clamped film, with starts and steps from PET-MAD, 5 runs (95 atoms): 193 to 324 s each on 8 vCPUs (AMD EPYC, Intel Xeon).", "r²SCAN+rVV10 single points in our DFT code, with a search for lower electronic states and Bader charges (95 atoms): 1,511 s on 8 vCPUs (AMD EPYC).", "the phases, bands and saddle relaxed again in r²SCAN, in our DFT code, with steps from PET-MAD (95 atoms): 267 s on 8 vCPUs (AMD EPYC).", "tighter r²SCAN relaxations of the phases in our DFT code (95 atoms): 389 s on 8 vCPUs (Intel Xeon).", "r²SCAN single points in our DFT code, with a search for lower electronic states (95 atoms): 837 s on 8 vCPUs (Intel Xeon).", "the phases, bands and saddle relaxed again in PBEsol, in our DFT code, with steps from PET-MAD (95 atoms): 1,242 s on 8 vCPUs (AMD EPYC).", "tighter PBEsol relaxations of the phases in our DFT code (95 atoms): 228 s on 8 vCPUs (AMD EPYC).", "PBEsol single points in our DFT code, with a search for lower electronic states (95 atoms): 200 s on 8 vCPUs (Intel Xeon).", "the phases, bands and saddle relaxed again in LDA, in our DFT code, with steps from PET-MAD (95 atoms): 3,531 s on 8 vCPUs (AMD EPYC).", "tighter LDA relaxations of the phases in our DFT code (95 atoms): 286 s on 8 vCPUs (Intel Xeon).", "LDA single points in our DFT code, with a search for lower electronic states (95 atoms): 295 s on 8 vCPUs (Intel Xeon).", "HSE06 single points in our DFT code, with a search for lower electronic states (95 atoms): 4,544 s on 16 vCPUs (Intel Xeon).", "HSE06 single points in our DFT code, with a search for lower electronic states, 2 runs (95 atoms): 14 to 29 s each on one H100."]}